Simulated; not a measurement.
{"defect": "interstitial O", "stack": "orthorhombic Hf₀.₅Zr₀.₅O₂ between TiN(111) electrodes with 5.6 more O per nm²", "series": ["Interstitial O, in a stack of orthorhombic Hf₀.₅Zr₀.₅O₂ between TiN(111) electrodes with 5.6 more O per nm², by its depth", "Interstitial O at the interface, for orthorhombic Hf₀.₅Zr₀.₅O₂ between electrodes, by the electrode", "Interstitials at interface 1, in a stack of orthorhombic Hf₀.₅Zr₀.₅O₂ between TiN(111) electrodes with 5.6 more O per nm², by the element"], "model": "The clean cell has 374 atoms and an area of 160 Å², with sides of 15.2 and 10.5 Å. It repeats the electrode and the oxide with no vacuum, so it's a shorted capacitor with two interfaces, whose outer planes of metal are 18.1 Å apart. The electrode is 7 atomic planes of rock-salt TiN(111), ending in Ti. It's strained by +1.6% and +1.3% in the plane, to fit the oxide, which has r²SCAN's lattice. The oxide has 9 O atoms beyond its formula for each interface. Its interior is polarised across the layers, from interface 2 towards interface 1, and its planes of Hf and Zr alternate. From interface 1 to 2, its planes of 12 cations have 20, 24, 25, 24, 24, 24 and 21 O atoms before, between and after them. The oxide's first layer at interface 1 is polarised the other way, which makes a head-to-head wall about 5 Å in, with an extra O atom. The learned potential PET-MAD annealed its faces from 2200 K, with springs that kept the electrode whole and the layers from mixing. r²SCAN took the lowest of 3 such stacks, tried 14 local disturbances on it (none of the last round lowered it by over 0.06 eV), and relaxed its atoms and period. It is one model, and a real interface has many structures. The Zr atoms at the head-to-head wall can trap electrons, which then count in the charge state of a defect beside them.", "method": "Plane-wave PAW DFT, with waves that fade out about a cutoff of 510 eV and end at 561, a shifted 2×2×1 k-mesh and 0.2 eV of Gaussian smearing, extrapolated to none. The meta-GGA r²SCAN relaxed all the atoms. The screened hybrid HSE06, the meta-GGA LAK and the GGA PBEsol are single points on its structures. Each functional's last run had a search for lower electronic states, and a free spin unless a note says otherwise. A hybrid gives the oxide the widest gap of these, and is the least suited to the metal. The learned potential PET-MAD tried it in 14 voids of this region, and relaxed 30 more starts around the best. r²SCAN relaxed 4 of the resulting forms. Before r²SCAN's lowest form was chosen, another learned potential relaxed 64 distortions of the best so far, which gave no new form to try. The lattice is the clean stack's. Every formation energy includes r²SCAN's step to a 4×4×1 mesh, which is +0.00 eV. The oxide's band edges are its bulk's in the same functional, lined up by the potential at its inner atoms. The cell is neutral, so any charge on the defect comes from the electrodes, whose Fermi level sets it. Every value is for this cell's 6.3 × 10¹³ defects per cm², with no correction to a lone defect. Inside the oxide that density favours smaller charges, lowers a positive defect's levels and raises a negative one's. No value has vibrations or temperature.", "known_errors": "Against 10 measured barriers for electrons, in stacks with stoichiometric interfaces, HSE06 was 1.34 eV off on average (42% of their size), mostly too low. That failed our check, as it did no better between like cases than predicting no change. Against 8 measured barriers for electrons, in stacks with oxidised interfaces, HSE06 was 0.80 eV off on average (25% of their size), mostly too low. That failed our check, as it did no better between like cases than predicting no change. A defect's shift of the barrier had the measured sign in 9 of 9 cases in HSE06, as a median over sites, though 7 of those medians were under 0.1 eV. No formation energy or size of a shift was checked. Where this model's barriers differ from a real gate's, a defect inside the oxide can take another charge there, and its energy differs by about its charge times that. In r²SCAN, doubling the cell's area (at one k-point) lowered the formation energies of charged defects inside the oxide by 0.07 to 0.21 eV in HfO₂ (four cases, averaging 3.5% of their mean size) and by 0.4 to 0.5 eV in SiO₂ (three, 23%). It moved two in amorphous Al₂O₃ by −0.1 and +0.7 eV, the second of which had rebuilt the small cell's glass, and two at an interface by up to 0.06 eV. A harder search, from other random starts, agreed within 0.02 eV in 22 of 23 sampled cases, and lowered one O vacancy in a glass by 1.4 eV (23%). Both used only PET-MAD. Further starts from another learned potential lowered 5 of 50 cases by over 0.1 eV, by a median of 0.4 eV (19%) and up to 4.8, and the method says whether this case had those. No search annealed, so a lower form can still be missed, above all in a glass.", "notes": ["In LAK, r²SCAN and PBEsol the oxide's inner atoms hold a little charge at the Fermi level, in the tails of the electrode's states or in states of their own.", "The clean oxide has filled states of its own in its gap, 1.1 eV under the Fermi level in r²SCAN.", "With a free spin HSE06 makes a false magnet of this electrode (0.19 μB on its average atom), so its values here have no spin."], "conventions": "A formation energy exchanges atoms with O₂ molecules. Edges and peaks count from the Fermi level, and the near atoms' places from the defect, with z rising through the oxide from interface 1 to 2. The barrier runs from the Fermi level to the oxide's conduction edge. The bands' shift fades towards a far electrode because the two are shorted. The barrier's shift follows that of the bands back to the nearer interface, and a positive one raises the electrode's effective work function. A peak is one in the density of Kohn–Sham states on the oxide's atoms near the defect, between −5 and +2.8 eV, and isn't a charge transition level. An orbital of both spins that lay wholly on those atoms would count as two states.", "formation_energy_eV": {"HSE06": -4.39, "LAK": -4.53, "r²SCAN": -4.62, "PBEsol": -4.33}, "electron_barrier_of_the_clean_interface_eV": {"HSE06": 0.32, "LAK": 0.12, "r²SCAN": 0.15, "PBEsol": 0.09}, "shift_of_that_barrier_eV": {"HSE06": -0.01, "LAK": 0.01, "r²SCAN": 0.01, "PBEsol": 0.01}, "agreement_of_the_functionals": {"formation_energy": "the same sign in all, with a spread of 0.29 eV, or 6% of its mean size", "shift_of_the_barrier": "within 0.02 eV of zero in all, with a spread of 0.02 eV"}, "relaxed_structure": {"r²SCAN": {"bonds_angstrom": {"O375": {"Hf157": 2.04, "Ti127": 2.13, "Ti122": 2.15, "Ti126": 2.15}}, "new_bonds_between_host_atoms_angstrom": {"Hf160–O361": 2.14, "O183–Zr189": 2.39, "O183–Hf229": 2.38, "Zr193–O361": 2.27, "Zr196–O361": 2.38}, "broken_bonds_angstrom": {"Ti122–O361": 4.78, "Ti126–O361": 3.69, "Ti127–O361": 4.52, "Hf160–O183": 4.41}, "largest_move_of_a_host_atom_angstrom": {"within 5 Å": 2.9, "beyond": 0.16}, "near_atoms_angstrom": {"O375": [0.0, 0.0, 0.0], "Hf157": [0.17, 1.05, 1.74], "Ti127": [-0.02, 1.72, -1.25], "Ti122": [-1.48, -0.93, -1.25], "Ti126": [1.5, -0.96, -1.2], "O170": [-1.32, -0.36, 2.35], "O146": [1.39, 2.38, 0.23], "N106": [1.5, 0.77, -2.31], "O361": [1.51, -0.4, 2.44], "N102": [-1.52, 0.81, -2.34], "N105": [0.0, -1.82, -2.34], "O145": [-1.55, 2.62, 0.02], "O363": [-1.54, -2.66, 0.05], "O147": [1.39, -2.88, 0.23], "O144": [-3.21, -0.07, 0.25], "O148": [3.21, -0.25, 0.22], "Ti84": [0.0, -0.09, -3.5]}}}, "electrons": {"HSE06": {"oxide_edges_nearest_the_defect_in_the_clean_stack_eV": {"valence": -5.24, "conduction": 0.32}, "those_edges_as_the_layer_of_defects_shifts_them_eV": {"valence": -5.25, "conduction": 0.32}, "peaks_that_it_adds_in_that_gap": "none found", "bader_electrons_gained_by_the_electrode": -0.01, "bader_charges": {"O375": -1.41, "Hf157": 2.73, "Ti127": 1.81, "Ti122": 1.76, "Ti126": 1.74}, "their_changes_from_the_clean_stack": {"Hf157": 0.15, "Ti127": 0.01, "Ti122": 0.0, "Ti126": -0.01}, "shift_of_the_oxide's_bands_eV_by_distance_from_that_interface": {"4 Å": -0.01, "6 Å": 0.0, "9 Å": 0.0, "12 Å": 0.0, "14 Å": 0.0}}, "LAK": {"oxide_edges_nearest_the_defect_in_the_clean_stack_eV": {"valence": -4.46, "conduction": 0.12}, "those_edges_as_the_layer_of_defects_shifts_them_eV": {"valence": -4.46, "conduction": 0.12}, "peaks_that_it_adds_in_that_gap": "none found", "bader_electrons_gained_by_the_electrode": -0.02, "bader_charges": {"O375": -1.41, "Hf157": 2.73, "Ti127": 1.83, "Ti122": 1.78, "Ti126": 1.76}, "their_changes_from_the_clean_stack": {"Hf157": 0.14, "Ti127": 0.01, "Ti122": -0.01, "Ti126": -0.01}, "spin_on_the_near_atoms_muB": 0.0, "shift_of_the_oxide's_bands_eV_by_distance_from_that_interface": {"4 Å": 0.0, "6 Å": 0.01, "9 Å": 0.01, "12 Å": 0.01, "14 Å": 0.01}}, "r²SCAN": {"oxide_edges_nearest_the_defect_in_the_clean_stack_eV": {"valence": -4.3, "conduction": 0.15}, "those_edges_as_the_layer_of_defects_shifts_them_eV": {"valence": -4.3, "conduction": 0.15}, "peaks_that_it_adds_in_that_gap": "none found", "bader_electrons_gained_by_the_electrode": -0.01, "bader_charges": {"O375": -1.39, "Hf157": 2.68, "Ti127": 1.78, "Ti122": 1.73, "Ti126": 1.71}, "their_changes_from_the_clean_stack": {"Hf157": 0.15, "Ti127": 0.01, "Ti122": 0.0, "Ti126": -0.01}, "spin_on_the_near_atoms_muB": 0.0, "shift_of_the_oxide's_bands_eV_by_distance_from_that_interface": {"4 Å": 0.0, "6 Å": 0.0, "9 Å": 0.01, "12 Å": 0.01, "14 Å": 0.01}}, "PBEsol": {"oxide_edges_nearest_the_defect_in_the_clean_stack_eV": {"valence": -3.78, "conduction": 0.09}, "those_edges_as_the_layer_of_defects_shifts_them_eV": {"valence": -3.78, "conduction": 0.1}, "peaks_that_it_adds_in_that_gap": "none found", "bader_electrons_gained_by_the_electrode": -0.01, "bader_charges": {"O375": -1.32, "Hf157": 2.56, "Ti127": 1.69, "Ti122": 1.65, "Ti126": 1.62}, "their_changes_from_the_clean_stack": {"Hf157": 0.15, "Ti127": 0.01, "Ti122": 0.0, "Ti126": 0.0}, "spin_on_the_near_atoms_muB": 0.0, "shift_of_the_oxide's_bands_eV_by_distance_from_that_interface": {"4 Å": 0.0, "6 Å": 0.01, "9 Å": 0.01, "12 Å": 0.01, "14 Å": 0.01}}}, "run_times": ["survey of an interstitial's places with the learned potential PET-MAD (375 atoms): 320 s on 16 vCPUs (Intel Xeon).", "search of the defect's forms with the learned potential PET-MAD (375 atoms): 1,255 s on 16 vCPUs (AMD EPYC).", "relaxation with r²SCAN, 5 runs (374 to 375 atoms): 123 to 677 s each on 32 vCPUs (AMD EPYC).", "single point with r²SCAN, 4 runs (374 to 375 atoms): 703 to 1,644 s each on 32 vCPUs (AMD EPYC).", "relaxations with a learned potential, and not DFT (375 atoms): 12 s on one shared H100.", "single point with HSE06, 2 runs (374 atoms): 148 to 2,319 s each on one H200.", "single point with HSE06 (375 atoms): 148 s on one H100.", "single point with LAK, 2 runs (374 to 375 atoms): 1,137 to 1,581 s each on 32 vCPUs (AMD EPYC).", "single point with PBEsol, 2 runs (374 to 375 atoms): 508 to 1,049 s each on 32 vCPUs (AMD EPYC)."]}